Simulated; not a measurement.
{"formula": "RbLuZnTe2S", "space_group": "Cmcm", "property": "orbital make-up of the electronic states", "method": {"name": "r²SCAN+rVV10, with Löwdin's projections of the states", "program": "our DFT code", "known_error": "In our tests on 61 crystals, our DFT code and VASP agreed within 0.05 eV on a centre and 1 point on a share nine times in ten, but another choice of orbitals often changes a share by 10 to 60% of itself, and typically moves a centre by 0.1 eV, or by 0.3 for an early metal's d and 0.7 for a metal's p."}, "notes": ["Our DFT code projects the states on free atoms' orbitals, made orthogonal by Löwdin's method, and our own script averages over energy, so counts and shares are approximate.", "A shell's centre is the mean energy of the middle 80% of its filled states, over all its element's atoms, and its marks are the means around their 10% and 90% points. Its count includes its share of the bonds, so a formally empty shell has one too.", "In our tests against measurement (in arXiv:1505.05245 and arXiv:2007.11150), r²SCAN put the d states of Zn and Cd 1.6 to 3.2 eV too high.", "The shares of the highest filled and the lowest empty state are means over any states that are degenerate with them. Those within 0.3 eV can differ, since a flatter band nearby can outweigh that state.", "The rest of the states lies in shells that aren't named, such as most elements' outer s, or in no orbital, as between the atoms. At the lowest empty state it is so large that the named shells are a poor description. Most metals' empty p shells aren't projected on, so their neighbours' counts and shares take in part of that weight.", "The d shell of Lu is wide enough to take in part of the neighbours' states, so its weight in the filled states can be too high.", "r²SCAN puts Lu's filled 4f levels too high, so their centre is too shallow.", "These states are calculated without spin–orbit coupling, which would split Lu 4f, Rb 4p and Te 5p.", "The remaining notes are on the crystal's structure and ground state.", "The gap in r²SCAN+rVV10 is typically 20 to 30% too narrow, by our tests.", "With spin–orbit coupling a gap in r²SCAN+rVV10 is usually too narrow, so it needn't be nearer the real one than the gap without."], "structure": {"cell": {"a": 4.177, "b": 15.633, "c": 10.761}, "sites": [["Rb", "4c", 0, 0.2735, 0.25], ["Lu", "4a", 0, 0, 0], ["Zn", "4c", 0, 0.5388, 0.25], ["Te", "8f", 0, 0.3671, 0.5504], ["S", "4c", 0, 0.9565, 0.25]], "relaxed_in": "r²SCAN+rVV10", "starting_structure": "a calculated one from the Open Quantum Materials Database"}, "values": {"filled_shells": {"Rb 4p": {"electrons_per_atom": 6.0, "centre_eV": -11.25, "lower_mark_eV": -11.5, "upper_mark_eV": -10.7}, "Lu 5d": {"electrons_per_atom": 2.0, "centre_eV": null, "lower_mark_eV": null, "upper_mark_eV": -1.2}, "Lu 4f": {"electrons_per_atom": 14.0, "centre_eV": -4.94, "lower_mark_eV": -5.0, "upper_mark_eV": -4.9}, "Zn 3d": {"electrons_per_atom": 10.0, "centre_eV": -7.12, "lower_mark_eV": -7.3, "upper_mark_eV": -6.9}, "Te 5s": {"electrons_per_atom": 1.8, "centre_eV": -10.6, "lower_mark_eV": -11.4, "upper_mark_eV": -8.0}, "Te 5p": {"electrons_per_atom": 4.8, "centre_eV": -1.93, "lower_mark_eV": -3.9, "upper_mark_eV": -0.8}, "S 3p": {"electrons_per_atom": 5.0, "centre_eV": -3.16, "lower_mark_eV": -5.2, "upper_mark_eV": -1.4}}, "shares_within_0.3_eV_of_the_valence_band_top_percent": {"Te 5p": 89, "S 3p": 5, "Lu 5d": 2, "Zn 3d": 1, "Lu 4f": 1, "the rest": 2}, "shares_within_0.3_eV_of_the_conduction_band_bottom_percent": {"Lu 5d": 51, "Te 5p": 12, "S 3p": 2, "Te 5s": 1, "the rest": 34}, "shares_of_the_highest_filled_state_percent": {"Te 5p": 88, "S 3p": 9, "Zn 3d": 1, "Lu 4f": 1, "the rest": 2}, "shares_of_the_lowest_empty_state_percent": {"Lu 5d": 44, "Te 5p": 10, "Te 5s": 2, "S 3p": 1, "the rest": 43}}, "ground_state": {"method": "r²SCAN+rVV10", "program": "our DFT code", "energy_above_hull_meV_per_atom": 38, "magnetic_order": "none"}, "notes_on_the_results": {"notes": ["Part of Lu 5d lies far down, among the s bands, which pull its lower mark down to −11.1 eV, and can pull its centre too, which comes out at −3.59 eV, so neither is given as a value.", "Energies are from the valence-band top, and states are counted down to −12 eV, or −17 for Rb 4p, Lu 5d, Zn 3d, Te 5s, Te 5p and S 3p. A shell may have gaps between its marks, so its centre is a mean and needn't be a level. Weight in a distant band can pull a mark far out, and the centre too.", "The highest energy at which Rb 4p holds most of the states is −11.06 eV, and the next band begins 0.05 eV above that."]}, "run_times": {"this_property": ["Our DFT code, r²SCAN+rVV10 single point with density of states (12 atoms, 108 k-points, 1,176-point k-mesh for the density of states): 1.7 min on 16 vCPUs (Intel Xeon)."]}}